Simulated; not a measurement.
{"formula": "Sr2CaWO6", "space_group": "Pmmn", "property": "spontaneous polarisation and its reversal", "method": {"name": "the symmetry of the structure as r²SCAN relaxed it, within 0.03 Å", "program": "dft", "known_error": "A shallow polar well can be lost in this method, as that of SbSI, a real ferroelectric, was in our tests."}, "notes": ["The values leave out spin–orbit coupling.", "The remaining notes are on the crystal's structure and ground state.", "A real form can lie above another if it is made at high pressure or temperature. DFT can also misrank two forms, as r²SCAN puts rutile above anatase, and hcp Co above bcc.", "In a wide-gap oxide of Ti, V, Nb, Ta, Mo or W, the gap in r²SCAN is typically 0 to 15% below the measured edge of absorption, by our tests."], "structure": {"origin_choice": 2, "cell": {"a": 5.78, "b": 8.243, "c": 5.98}, "sites": [["Sr", "4e", 0.25, 0.0115, 0.2105], ["Ca", "2a", 0.25, 0.25, 0.731], ["W", "2b", 0.25, 0.75, 0.7589], ["O", "4e", 0.25, 0.5186, 0.7777], ["O", "4f", 0.5089, 0.25, 0.4519], ["O", "4f", 0.5191, 0.25, 0.0019]], "relaxed_in": "r²SCAN", "starting_structure": "a calculated one from the Materials Project"}, "values": {"spontaneous_polarisation_μC_per_cm2": 0}, "ground_state": {"method": "r²SCAN", "program": "dft", "energy_above_hull_meV_per_atom": 65, "magnetic_order": "none"}, "notes_on_the_results": {"notes": ["The polar starting structure relaxes into one that isn't polar, and so has nothing to reverse.", "The remaining notes are on the crystal's structure and ground state.", "The crystal's relaxation began in space group Pmm2 with 20 atoms in the primitive cell, and ended within 0.03 Å of the higher symmetry of space group Pmmn.", "The crystal lies 65 meV per atom above another structure of this formula, a measured one (COD 2104688) in space group P2_1/c."]}}